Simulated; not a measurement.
{"formula": "AuSeCl7", "space_group": "P2_1/c", "property": "orbital make-up of the electronic states", "method": {"name": "r²SCAN+rVV10, with Löwdin's projections of the states", "program": "our DFT code", "known_error": "In our tests on 61 crystals, our DFT code and VASP agreed within 0.05 eV on a centre and 1 point on a share nine times in ten, but another choice of orbitals often changes a share by 10 to 60% of itself, and typically moves a centre by 0.1 eV, or by 0.3 for an early metal's d and 0.7 for a metal's p."}, "notes": ["Our DFT code projects the states on free atoms' orbitals, made orthogonal by Löwdin's method, and our own script averages over energy, so counts and shares are approximate.", "A shell's centre is the mean energy of the middle 80% of its filled states, over all its element's atoms, and its marks are the means around their 10% and 90% points. Its count includes its share of the bonds, so a formally empty shell has one too.", "Energies are from the valence-band top, and states are counted down to −12 eV, or −17 for Se 4p and Cl 3p. A shell may have gaps between its marks, so its centre is a mean and needn't be a level. Weight in a distant band can pull a mark far out, and the centre too.", "The shares of the highest filled and the lowest empty state are means over any states that are degenerate with them. Those within 0.3 eV can differ, since a flatter band nearby can outweigh that state.", "The rest of the states lies in shells that aren't named, such as most elements' outer s, or in no orbital, as between the atoms. Most metals' empty p shells aren't projected on, so their neighbours' counts and shares take in part of that weight.", "These states are calculated without spin–orbit coupling, which would split Au 5d and Se 4p."], "caution": "The crystal's structure or ground state is in some doubt; see the notes after the results.", "structure": {"cell": {"a": 8.317, "b": 9.969, "c": 12.173, "beta": 108.53}, "sites": [["Au", "4e", 0.2225, 0.0799, 0.0538], ["Se", "4e", 0.243, 0.7053, 0.9971], ["Cl", "4e", 0.0634, 0.248, 0.4465], ["Cl", "4e", 0.1069, 0.5887, 0.8458], ["Cl", "4e", 0.18, 0.5402, 0.3831], ["Cl", "4e", 0.2701, 0.2014, 0.2198], ["Cl", "4e", 0.2849, 0.552, 0.1303], ["Cl", "4e", 0.3854, 0.5905, 0.6605], ["Cl", "4e", 0.4901, 0.692, 0.9705]], "relaxed_in": "r²SCAN+rVV10", "starting_structure": "a measured one from the Crystallography Open Database"}, "values": {"filled_shells": {"Au 5d": {"electrons_per_atom": 9.0, "centre_eV": -3.71, "lower_mark_eV": -5.5, "upper_mark_eV": -1.0}, "Se 4p": {"electrons_per_atom": 3.0, "centre_eV": null, "lower_mark_eV": null, "upper_mark_eV": -3.5}, "Cl 3p": {"electrons_per_atom": 5.3, "centre_eV": -2.01, "lower_mark_eV": -5.2, "upper_mark_eV": -0.4}}, "shares_within_0.3_eV_of_the_valence_band_top_percent": {"Cl 3p": 89, "Au 5d": 9, "the rest": 1}, "shares_within_0.3_eV_of_the_conduction_band_bottom_percent": {"Cl 3p": 64, "Au 5d": 31, "Se 4p": 2, "the rest": 4}, "shares_of_the_highest_filled_state_percent": {"Cl 3p": 87, "Au 5d": 10, "Se 4p": 1, "the rest": 2}, "shares_of_the_lowest_empty_state_percent": {"Cl 3p": 64, "Au 5d": 31, "Se 4p": 1, "the rest": 4}}, "ground_state": {"method": "r²SCAN+rVV10", "program": "our DFT code", "energy_above_hull_meV_per_atom": 0, "magnetic_order": "none"}, "notes_on_the_results": {"notes": ["Part of Se 4p lies far down, among the s bands, which pull its lower mark down to −14.3 eV, and can pull its centre too, which comes out at −6.20 eV, so neither is given as a value.", "The remaining notes are on the crystal's structure and ground state.", "Learned potentials relaxed some other structures of this formula and put them higher, and DFT didn't calculate them, so one may still be lower.", "In our tests on crystals of molecules, so narrow a gap in r²SCAN+rVV10 was typically 25 to 40% narrower than HSE06's."]}, "run_times": {"this_property": ["Our DFT code, r²SCAN+rVV10 single point with density of states (36 atoms, 36 k-points, 210-point k-mesh for the density of states): 3.2 min on 16 vCPUs (Intel Xeon)."]}}